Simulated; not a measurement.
{"formula": "C14H14CoN2O8", "space_group": "P-1", "property": "surface energy and band edges", "of": {"face": "(1 0 -1)", "terminations": ["H (out of CH2), with H at 0.51 Å, CH (out of CHO) at 0.96 Å, C (out of CH2) at 1.31 Å, HO at 1.63 Å, CN at 1.96 Å, C (out of C3O) at 2.33 Å, CH2 at 2.63 Å, C (out of CH2) at 2.95 Å, O at 3.16 Å, C (out of C3O) at 3.25 Å, CN at 3.61 Å, HO at 3.95 Å, CH (out of CH2) at 4.26 Å, CH (out of CHO) at 4.61 Å and H at 4.77 Å beneath it as cut", "O (out of CHO), with H (out of CH2) at 0.26 Å, C2O (out of C3O) at 1.19 Å, 2 H (out of CH2) at 1.57 Å, O at 2.09 Å, C2O (out of C3O) at 2.26 Å, 2 H (out of CH2) at 3.20 Å, O (out of CHO) at 3.45 Å, H at 3.71 Å, Co at 3.86 Å, CHO at 4.20 Å, CH (out of CH2) at 4.52 Å and HO at 4.83 Å beneath it as cut"]}, "method": {"name": "r²SCAN+rVV10 on a slab", "program": "dft"}, "notes": ["The cut isn't flat, but goes round some atoms.", "The cut breaks 2.5 Co–O (2.06 to 2.07 Å) bonds per nm², besides 2.5 H···O (1.65 to 1.72 Å) hydrogen bonds, for the two new faces together.", "The slab's two sides differ, so its energy and stress are their means, and any pair of numbers is in the order of the terminations.", "The slab is bare and stoichiometric. A learned potential (PET-OMat) chose its cut.", "The remaining notes are on the crystal's structure and ground state.", "Without a U, the gap in r²SCAN+rVV10 of a compound with moments on an open d shell can be several times too narrow.", "r²SCAN+rVV10 can choose the wrong magnetic order, or give one to a crystal that really has none."], "caution": "Some of these results are doubtful; see the notes after them.", "values": {"mean_surface_energy_J_per_m2": null, "ionisation_energy_eV": null, "electron_affinity_eV": null}, "structure": {"cell": {"a": 5.237, "b": 6.962, "c": 9.707, "alpha": 88.4, "beta": 83.15, "gamma": 75.44}, "sites": [["N", "2i", 0.1347, 0.3206, 0.8308], ["H", "2i", 0.2468, 0.5357, 0.0933], ["H", "2i", 0.2788, 0.0094, 0.4349], ["H", "2i", 0.3565, 0.3908, 0.3224], ["H", "2i", 0.3803, 0.8152, 0.8454], ["H", "2i", 0.446, 0.3125, 0.5113], ["H", "2i", 0.5177, 0.1861, 0.7498], ["H", "2i", 0.4761, 0.197, 0.0152], ["Co", "1a", 0, 0, 0], ["C", "2i", 0.0316, 0.4681, 0.5699], ["C", "2i", 0.0552, 0.9374, 0.691], ["C", "2i", 0.0677, 0.0183, 0.4405], ["C", "2i", 0.1058, 0.5592, 0.1856], ["C", "2i", 0.1599, 0.4845, 0.3143], ["C", "2i", 0.2843, 0.3548, 0.5942], ["C", "2i", 0.3318, 0.2823, 0.7244], ["O", "2i", 0.1033, 0.0117, 0.1988], ["O", "2i", 0.1749, 0.2317, 0.9515], ["O", "2i", 0.3009, 0.8609, 0.6857], ["O", "2i", 0.3609, 0.7941, 0.9475]], "relaxed_in": "r²SCAN+rVV10", "starting_structure": "a measured one from the Crystallography Open Database", "slab": {"atoms": 234, "thickness_A": 25.6, "surface_cell": {"a": 6.96, "b": 11.57, "gamma": 82.1}}}, "ground_state": {"method": "r²SCAN+rVV10", "program": "dft", "energy_above_hull_meV_per_atom": 268, "magnetic_order": "antiferromagnetic"}, "notes_on_the_results": {"notes": ["As cut, the slab seems to have an electric field inside, from a polar cut or from charge that passes between its sides, and it wasn't relaxed. Another termination of this face needn't have one. Such a field tilts a slab's levels, and makes its energy depend on its thickness. So its figures are unreliable, and none is given as a value.", "The remaining notes are on the crystal's structure and ground state.", "Its volume ends 6% smaller than in the measured structure from which it began. The calculation leaves out thermal and zero-point expansion."], "on_the_method": {"known_error": "None applies, since it gives no value."}}, "run_times": {"this_property": ["The learned potential PET-OMat, first guess at the structure, which DFT may not use (78 atoms): 32 s on 4 vCPUs (AMD EPYC).", "The learned potential PET-OMat, screening and relaxations of candidate slabs, 8 runs: from 7 s (at most 96 atoms) to 18 min (at most 200 atoms, 5 faces) on 16 vCPUs (AMD EPYC), summing to 43 min.", "r²SCAN+rVV10 single point, 16 runs (spin-polarised): from 44 s (78 atoms, 63 k-points) to 17 min (234 atoms, 15 k-points, cell with vacuum) on 16 vCPUs (AMD EPYC), summing to 97 min.", "r²SCAN+rVV10 single point, 3 runs (234 atoms, spin-polarised, cell with vacuum): from 16 min to 22 min (both of those: 40 k-points) on 32 vCPUs, summing to 56 min.", "r²SCAN+rVV10 relaxation in a fixed cell, 2 runs (12 k-points, spin-polarised, cell with vacuum): 7.0 min (156 atoms, 13 steps) and 11 min (234 atoms, 8 steps) on 16 vCPUs (AMD EPYC).", "r²SCAN+rVV10 single point with band energies, 3 runs (spin-polarised): from 20 s (78 atoms, 12 k-points, bands at 1 k-point) to 12 min (234 atoms, 15 k-points, bands at 17 k-points, cell with vacuum) on 16 vCPUs (AMD EPYC), summing to 13 min.", "HSE06 single point with band energies (78 atoms, 12 k-points, bands at 2 k-points, spin-polarised): 2.4 min on 32 vCPUs (AMD EPYC).", "HSE06 single point (156 atoms, 6 k-points, spin-polarised, cell with vacuum): 16 min on 16 vCPUs (AMD EPYC).", "Together these used 81 vCPU-hours.", "These runs were for 5 cuts of its faces together."]}}